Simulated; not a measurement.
{"material": "amorphous SiO₂/largely crystalline HfO₂ with an oxide layer of 75% Sr and 25% Ba", "family": "dipole layers between amorphous silica and largely crystalline hafnia", "design": {"dopant": "Ba", "codopant": "Sr", "share": 75}, "added_cations_1e14_per_cm2": {"Ba": 1.81, "Sr": 5.44}, "method": "Learned potentials made this structure. NEP89 quenched the two films, and PET-MAD relaxed them, and then, with every mass set to 25 u, melted the middle of the stack at 5000 K, held it at 3200 K for 4.5 ps, cooled it to 1400 K in 9 ps and then to 100 K, and relaxed it. r²SCAN at 500 eV (PAW, Γ point, dipole correction) then relaxed it for up to 12 steps, towards 0.12 eV/Å. Atoms tagged 0 stayed where the potentials put them, and those tagged 2 moved as one body. The undoped stacks' and crystalline oxides' values were calculated beforehand in the DFT code, with the same PAW files. A threshold shift is the vacuum step of a blank, which is the same stack with a layer of HfO₂, less this stack's.", "check_against_measurements": "This method missed its check: for six elements, differences between mean shifts were 0.32 V off, where 0.25 was allowed and predicting no change gives 0.44. That supports a large change's direction, and not its size. The other quantities are unchecked. No measured shift was compared for Ba. Measured with Sr alone, in other stacks: the most negative of five caps of unknown dose (Kirsch et al., Applied Physics Letters, 2008), whose shifts were 0.25 to 0.6 V in size (Sivasubramani et al., VLSI Symposium 2007).", "limits": "There is no silicon channel, gate metal or fixed charge, and the layer was put at the interface by hand. The potentials have no explicit long-range electrostatics. PET-MAD's energies favour large dipoles more than r²SCAN's do, so it probably exaggerates differences between layers. The slab's free faces can set its gap. The melt's height is fixed by an assumed volume for each oxide, which the added thickness mostly repeats.", "note": "This is one small glass. Its step scatters from glass to glass by 0.6 to 1.2 V, depending on the layer, so only the mean of many is a prediction. A state's shares are as the DFT code divides it among the atoms, and another division would give other shares.", "zero_of_the_shifts": "The blank only adds HfO₂ to HfO₂, which should shift nothing, yet its vacuum step lies 0.26 ± 0.05 V from that of the stack with no layer, for an unknown cause. So the zero of these shifts is unsure by about that much, and those from the blank were mostly more negative than the measured ones.", "threshold_shift_of_all_cells_V": {"mean": -1.08, "standard_error": 0.088, "cells": 127, "mean_from_the_stack_with_no_layer": -0.823}, "r2SCAN": {"vacuum_step_hafnia_less_silica_eV": -1.492, "slab_gap_eV": 3.189, "highest_filled_state_shares": {"O": 0.96, "Si": 0.02, "Hf": 0.0, "Sr": 0.01, "Ba": 0.01}, "lowest_empty_state_shares": {"O": 0.41, "Si": 0.0, "Hf": 0.58, "Sr": 0.0, "Ba": 0.0}, "threshold_shift_V": -0.349, "largest_force_left_eV_per_angstrom": 0.097, "dopants": {"Ba": {"effective_coordination_number": 6.04, "oxygen_bond_angstrom": 2.797, "share_of_its_oxygens_on_Si": 0.7, "share_of_its_oxygens_on_Hf": 0.4}, "Sr": {"effective_coordination_number": 4.79, "oxygen_bond_angstrom": 2.5, "share_of_its_oxygens_on_Si": 0.79, "share_of_its_oxygens_on_Hf": 0.33}}, "Si_O_Si_bridges": 38, "oxygens_on_one_Si": 20, "O_O_bonds": 0}, "structure_from_the_learned_potentials": {"cell_angstrom": [10.5, 10.5, 29.0], "elements": "O Si O Si O O Si Si O Si O Si O O O O Si O O O O Si Si O O O Si O O O O O Si O O O O Si O O O O Si O O Si Si Si O O O Si O O Si O O O O O O Si Si O O O O O Si Si Si Si O Hf O O Hf O O O Hf Hf O O O Hf O Hf O Hf O O Hf O O O O Hf O O O O O Hf Hf O O Hf Hf O O Hf Hf O Hf O O Hf O O O O O O O O Hf O Hf O Hf O O O O O O Hf O O O Hf Hf Hf Sr O Sr Ba O O O Sr Sr Sr O O Sr O Ba O", "tags": "0011100001111100010101111001100101010111011010111111001101100000000000111122222221121211112122221211111121212222222221211112222111221212111121111111111111111111", "positions_angstrom": [[10.264, 2.8, 5.297], [2.263, 7.018, 6.842], [1.005, 6.0, 10.588], [4.306, 3.841, 15.797], [3.417, 7.188, 10.835], [3.798, 2.827, 8.086], [10.419, 5.594, 7.337], [8.931, 3.667, 5.806], [3.517, 6.931, 5.838], [8.443, 3.539, 12.423], [5.935, 2.056, 9.312], [4.452, 2.643, 9.592], [5.44, 3.115, 14.97], [5.736, 10.409, 10.862], [2.628, 7.058, 8.422], [5.298, 7.05, 7.662], [6.586, 6.3, 8.255], [4.006, 0.14, 15.337], [7.691, 7.498, 8.32], [9.001, 6.561, 10.514], [1.378, 5.684, 6.658], [4.534, 9.356, 14.411], [9.892, 9.331, 17.396], [9.419, 2.587, 9.851], [10.469, 0.408, 10.664], [4.754, 1.205, 6.145], [3.985, 2.627, 6.482], [7.959, 0.527, 9.732], [0.848, 3.483, 15.058], [5.816, 10.239, 8.116], [1.142, 0.468, 5.927], [1.024, 9.134, 17.456], [9.658, 3.0, 8.367], [3.455, 1.716, 10.435], [2.437, 2.69, 5.934], [3.776, 2.719, 16.94], [10.167, 6.987, 8.114], [10.114, 5.967, 11.61], [4.638, 4.008, 10.51], [9.663, 0.492, 17.612], [7.506, 3.908, 5.02], [1.324, 8.559, 10.376], [6.339, 0.486, 9.524], [3.308, 9.922, 7.237], [2.621, 2.473, 13.214], [5.055, 7.336, 6.075], [0.296, 9.615, 9.716], [9.033, 7.442, 9.185], [6.417, 5.708, 9.728], [9.431, 9.014, 18.979], [9.368, 8.959, 9.52], [5.937, 4.934, 11.086], [1.452, 8.335, 6.334], [1.031, 9.946, 8.334], [2.089, 7.1, 10.01], [1.67, 4.887, 12.885], [5.306, 8.948, 5.852], [5.625, 5.87, 12.32], [9.712, 4.363, 11.726], [5.923, 6.235, 5.21], [10.247, 4.506, 8.519], [1.723, 9.815, 6.912], [6.281, 4.722, 5.781], [6.855, 5.044, 7.27], [4.933, 3.802, 5.853], [8.547, 2.899, 7.189], [9.44, 5.187, 6.116], [0.447, 2.175, 7.782], [0.943, 2.064, 6.213], [4.836, 10.209, 6.81], [1.999, 3.75, 13.975], [9.037, 1.247, 10.672], [5.995, 0.886, 17.889], [4.048, 7.217, 17.053], [0.745, 6.352, 23.917], [0.74, 8.794, 23.978], [9.495, 2.406, 23.556], [2.491, 6.401, 21.958], [4.241, 6.351, 23.915], [2.492, 1.153, 21.974], [2.491, 7.647, 23.547], [4.483, 3.967, 18.711], [7.56, 5.803, 16.327], [9.491, 9.126, 22.165], [4.81, 10.066, 20.238], [5.994, 2.406, 23.556], [2.389, 3.807, 19.068], [6.274, 1.263, 19.821], [9.209, 8.543, 16.217], [2.127, 9.156, 19.091], [5.989, 6.405, 21.958], [9.552, 3.646, 17.52], [0.744, 4.988, 22.44], [2.492, 3.871, 22.159], [7.743, 8.794, 23.98], [0.742, 3.55, 23.975], [7.639, 10.331, 20.388], [9.492, 7.649, 23.549], [8.028, 5.06, 20.316], [4.191, 5.214, 20.252], [7.445, 7.552, 19.86], [3.198, 4.54, 14.858], [3.741, 9.152, 17.663], [9.459, 7.181, 19.998], [4.242, 10.24, 22.456], [6.07, 9.663, 14.12], [9.495, 6.401, 21.961], [2.252, 2.032, 20.021], [7.743, 10.242, 22.459], [5.994, 3.876, 22.161], [7.744, 1.108, 23.933], [2.493, 2.403, 23.556], [0.742, 10.24, 22.457], [9.496, 3.872, 22.157], [7.746, 4.988, 22.438], [0.746, 1.106, 23.933], [4.24, 8.792, 23.977], [9.463, 0.576, 19.68], [4.244, 1.106, 23.932], [8.364, 3.817, 13.969], [3.558, 7.745, 19.881], [0.982, 7.664, 19.929], [0.275, 2.302, 19.712], [5.993, 9.13, 22.169], [7.746, 3.55, 23.971], [5.993, 1.157, 21.974], [5.992, 7.648, 23.547], [2.389, 6.473, 17.81], [2.276, 6.012, 19.762], [8.128, 2.197, 19.639], [4.242, 4.987, 22.44], [2.491, 9.126, 22.166], [6.445, 4.068, 18.392], [9.493, 1.152, 21.975], [0.924, 10.42, 20.331], [7.74, 6.353, 23.911], [2.533, 0.806, 18.487], [4.186, 0.601, 17.216], [0.499, 5.114, 20.348], [9.346, 6.084, 18.403], [4.242, 3.549, 23.972], [9.451, 3.905, 19.43], [5.535, 8.138, 20.143], [7.267, 5.913, 18.218], [3.576, 9.663, 10.816], [7.07, 3.819, 11.551], [3.475, 6.565, 13.089], [10.18, 5.776, 15.683], [4.584, 5.105, 16.848], [9.922, 6.764, 12.968], [8.7, 1.883, 12.114], [7.581, 3.157, 16.082], [0.865, 2.181, 16.94], [1.589, 3.277, 11.066], [4.363, 7.864, 15.2], [3.607, 9.259, 13.114], [4.898, 1.623, 12.981], [4.443, 2.299, 19.85], [7.545, 7.611, 14.119], [5.634, 7.208, 18.257]]}, "structure_after_r2SCAN": {"cell_angstrom": [10.5, 10.5, 29.0], "elements": "O Si O Si O O Si Si O Si O Si O O O O Si O O O O Si Si O O O Si O O O O O Si O O O O Si O O O O Si O O Si Si Si O O O Si O O Si O O O O O O Si Si O O O O O Si Si Si Si O Hf O O Hf O O O Hf Hf O O O Hf O Hf O Hf O O Hf O O O O Hf O O O O O Hf Hf O O Hf Hf O O Hf Hf O Hf O O Hf O O O O O O O O Hf O Hf O Hf O O O O O O Hf O O O Hf Hf Hf Sr O Sr Ba O O O Sr Sr Sr O O Sr O Ba O", "tags": "0011100001111100010101111001100101010111011010111111001101100000000000111122222221121211112122221211111121212222222221211112222111221212111121111111111111111111", "positions_angstrom": [[10.264, 2.8, 5.297], [2.263, 7.018, 6.842], [1.086, 5.915, 10.527], [4.69, 3.426, 15.634], [3.51, 7.035, 10.794], [3.798, 2.827, 8.086], [10.419, 5.594, 7.337], [8.931, 3.667, 5.806], [3.517, 6.931, 5.838], [8.561, 3.465, 12.3], [6.039, 2.059, 9.205], [4.532, 2.563, 9.54], [5.82, 2.741, 14.77], [5.88, 10.466, 10.848], [2.628, 7.058, 8.422], [5.298, 7.05, 7.662], [6.586, 6.3, 8.255], [4.484, -0.242, 15.209], [7.691, 7.498, 8.32], [9.026, 6.438, 10.479], [1.378, 5.684, 6.658], [4.921, 8.969, 14.239], [10.38, 8.861, 17.238], [9.434, 2.523, 9.826], [10.547, 0.366, 10.662], [4.754, 1.205, 6.145], [3.985, 2.627, 6.482], [8.055, 0.458, 9.623], [1.105, 3.082, 14.919], [5.816, 10.239, 8.116], [1.142, 0.468, 5.927], [1.516, 8.66, 17.292], [9.658, 3.0, 8.367], [3.579, 1.544, 10.317], [2.437, 2.69, 5.934], [4.226, 2.271, 16.774], [10.167, 6.987, 8.114], [10.208, 5.838, 11.495], [4.716, 3.896, 10.501], [10.162, 0.018, 17.456], [7.506, 3.908, 5.02], [1.447, 8.517, 10.38], [6.43, 0.496, 9.467], [3.308, 9.922, 7.237], [2.863, 2.122, 13.071], [5.055, 7.336, 6.075], [0.379, 9.552, 9.742], [9.038, 7.398, 9.196], [6.406, 5.704, 9.723], [9.938, 8.543, 18.83], [9.448, 8.865, 9.651], [6.014, 4.823, 11.039], [1.452, 8.335, 6.334], [1.031, 9.946, 8.334], [2.16, 7.032, 10.005], [1.917, 4.556, 12.835], [5.306, 8.948, 5.852], [5.752, 5.702, 12.327], [9.861, 4.231, 11.601], [5.923, 6.235, 5.21], [10.247, 4.506, 8.519], [1.723, 9.815, 6.912], [6.281, 4.722, 5.781], [6.855, 5.044, 7.27], [4.933, 3.802, 5.853], [8.547, 2.899, 7.189], [9.44, 5.187, 6.116], [0.447, 2.175, 7.782], [0.943, 2.064, 6.213], [4.836, 10.209, 6.81], [2.28, 3.381, 13.875], [9.098, 1.163, 10.621], [6.5, 0.426, 17.722], [4.544, 6.781, 16.894], [1.248, 5.874, 23.741], [1.243, 8.316, 23.802], [9.998, 1.928, 23.38], [2.994, 5.923, 21.782], [4.744, 5.873, 23.739], [2.995, 0.676, 21.798], [2.994, 7.169, 23.371], [4.957, 3.496, 18.531], [7.978, 5.352, 16.257], [9.994, 8.648, 21.989], [5.302, 9.619, 20.073], [6.497, 1.928, 23.38], [2.874, 3.357, 18.908], [6.786, 0.831, 19.642], [9.665, 8.053, 16.1], [2.627, 8.685, 18.916], [6.492, 5.927, 21.782], [9.977, 3.163, 17.361], [1.247, 4.511, 22.264], [2.995, 3.394, 21.983], [8.246, 8.316, 23.804], [1.245, 3.073, 23.799], [8.123, 9.862, 20.211], [9.995, 7.172, 23.373], [8.502, 4.555, 20.157], [4.697, 4.735, 20.081], [7.955, 7.07, 19.715], [3.5, 4.106, 14.782], [4.252, 8.71, 17.521], [9.985, 6.723, 19.835], [4.745, 9.763, 22.28], [6.449, 9.185, 13.882], [9.998, 5.924, 21.785], [2.744, 1.569, 19.853], [8.246, 9.764, 22.283], [6.497, 3.399, 21.985], [8.246, 0.631, 23.757], [2.996, 1.926, 23.38], [1.245, 9.763, 22.281], [9.999, 3.394, 21.981], [8.248, 4.51, 22.262], [1.248, 0.629, 23.757], [4.743, 8.314, 23.801], [9.963, 0.1, 19.511], [4.746, 0.628, 23.756], [8.531, 3.851, 13.824], [4.086, 7.277, 19.726], [1.498, 7.202, 19.78], [0.771, 1.837, 19.53], [6.496, 8.652, 21.993], [8.249, 3.073, 23.795], [6.496, 0.68, 21.798], [6.494, 7.17, 23.371], [2.885, 6.076, 17.663], [2.779, 5.546, 19.595], [8.638, 1.724, 19.483], [4.745, 4.51, 22.264], [2.994, 8.649, 21.99], [6.912, 3.569, 18.255], [9.996, 0.675, 21.799], [1.421, 9.95, 20.165], [8.243, 5.876, 23.735], [3.002, 0.346, 18.323], [4.673, 0.163, 17.09], [0.996, 4.648, 20.181], [9.828, 5.611, 18.265], [4.744, 3.071, 23.796], [9.94, 3.424, 19.261], [6.047, 7.698, 19.97], [7.735, 5.447, 18.143], [3.806, 9.467, 10.709], [7.221, 3.761, 11.402], [3.579, 6.333, 13.018], [10.547, 5.453, 15.523], [5.04, 4.663, 16.684], [10.14, 6.579, 12.885], [8.741, 1.789, 12.072], [7.986, 2.822, 15.901], [1.309, 1.735, 16.759], [1.688, 3.009, 10.996], [4.726, 7.48, 15.04], [3.899, 8.966, 13.011], [5.137, 1.263, 12.899], [4.923, 1.819, 19.656], [7.736, 7.003, 13.983], [6.131, 6.762, 18.093]]}, "run_times": ["melt and quench of 2 cells with the learned potential PET-MAD, 64 runs (160 atoms): 2,636 to 7,212 s each on 4 vCPUs (AMD EPYC, Intel Xeon).", "r²SCAN relaxation, 127 runs (160 atoms): 93 to 1,221 s each on 16 vCPUs (AMD EPYC, Intel Xeon).", "HSE06 single point, 4 runs (160 atoms): 686 to 1,504 s each on 16 vCPUs (AMD EPYC, Intel Xeon)."]}